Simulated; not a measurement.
{"formula": "HfTi5Ga6", "space_group": "Immm", "property": "optical response and colour of a metal", "method": {"name": "r²SCAN", "program": "dft", "known_error": "In our tests on 21 metals, its reflectance near 633 nm missed the measured one by 4 percentage points in the median, but by 19 to 28 in copper, TiN and AuAl₂, and in an earlier test by 38 in VN."}, "notes": ["The spectrum is that of independent particles, without local fields or spin–orbit coupling. The free electrons' damping isn't calculated, but taken as 0.1 eV. The transitions between bands are smeared by 0.1 eV, and their lifetimes, which would smooth peaks and dips, are left out.", "A reflectance is a flat surface's at normal incidence, and the colour is that of its mirror reflection in daylight. They and ε are means over polarisations. The film is free-standing and has that mean ε, and the sunlight is AM1.5G. The sphere is far smaller than the wavelength, and a value for a range is a mean over photon energy.", "The lowest plasmon is taken as the first energy at which ε₁ rises through zero with an ε₂ under 2, or under 5 if that zero is sharp. The strongest peak of energy loss can lie far higher. Over 8 eV ε₁ often grazes zero, so the plasmon can be many eV wide, and another zero could have counted. Its energy hasn't been tested against measurement."], "structure": {"cell": {"a": 3.997, "b": 7.954, "c": 11.995}, "sites": [["Hf", "2a", 0, 0, 0], ["Ti", "2d", 0.5, 0, 0.5], ["Ti", "4i", 0, 0, 0.3334], ["Ti", "4j", 0.5, 0, 0.171], ["Ga", "4h", 0, 0.2455, 0.5], ["Ga", "8l", 0, 0.252, 0.1685]], "relaxed_in": "r²SCAN", "starting_structure": "a calculated one from the Alexandria database"}, "values": {"unscreened_plasma_energy_of_free_electrons_eV": 4.98, "least_unscreened_plasma_energy_over_polarisations_eV": 4.39, "polarisation_of_plasmon_and_onset": "along c", "lowest_plasmon_eV": 15.82, "interband_onset_eV": null, "reflectance_percent": {"450 nm": 45, "550 nm": 47, "633 nm": 49, "650 nm": 50}, "permittivity_at_633_nm": {"ε1": 2.6, "ε2": 17}, "interband_ε2": {"0.5 eV": 22, "0.75 eV": 21, "1 eV": 15, "1.25 eV": 20, "1.5 eV": 21, "2 eV": 17, "3 eV": 15, "5 eV": 14}, "colour_CIELAB": {"L*": 74, "a*": 1, "b*": 2, "C*": 2}, "sunlight_absorbed_by_an_opaque_piece_percent": 46, "daylight_through_a_10_nm_film_percent": 28, "width_of_hyperbolic_range_eV": 0.0, "absorption_of_a_small_sphere_in_water_um2_per_um3": {"400 to 700 nm": 14, "700 to 1350 nm": 6.5}, "mean_interband_ε2_from_800_to_2500_nm": 20}, "ground_state": {"method": "r²SCAN", "program": "dft", "energy_above_hull_meV_per_atom": 36, "magnetic_order": "none"}, "notes_on_the_results": {"notes": ["The free electrons' plasma energy is 4.98 eV (5.2 along a, 4.4 along b and 5.3 along c). The plasmon is given for light polarised along c, where the crystal conducts best. That polarisation's ε₁ first rises through zero at 1.28 eV, but with an ε₂ of 18 that is too damped to count as a plasmon. The lowest zero that is sharp, or has little loss, is the plasmon at 15.82 eV.", "Up to 8 eV, the mean ε₂ of the transitions between bands has local peaks of 21 at 1.4 eV and 14 at 4.9 eV. For light polarised along c, the ε₂ of the transitions between bands is already over 1 at 0.3 eV, the lowest energy that is looked at, so no onset is given. A clear window, in which it stays under 1 just above the plasmon, is looked for only where the plasmon lies under 5 eV.", "The absorption of a small sphere of it in water has no strong, clear peak between 0.5 and 5 eV, but rises to 35 μm² per μm³ by 5 eV. The sphere's plasmon needs ε₁ near −3.5 and a small ε₂.", "From 4.95 eV to 6.01 eV, ε₁ is negative for one polarisation and positive for another, and that is the widest of several such stretches. But to count as hyperbolic it has to be larger in size than ε₂ in both, and no such range is 0.05 eV wide. Within that stretch it comes nearest at 5.76 eV, where ε is −4.4 + 14i along a, 2.0 + 11i along b and −4.6 + 14i along c."]}, "run_times": {"this_property": ["r²SCAN single point with independent-particle optics (12 atoms, 324 k-points, 162-point k-mesh for the optics, 172 bands, k·p interpolation between the k-points): 2.7 min on 4 vCPUs (AMD EPYC)."]}}